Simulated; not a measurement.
{"formula": "C4H12Cl3CuN2", "space_group": "C2/c", "property": "relaxed structure and formation energy", "method": {"name": "r²SCAN+rVV10", "program": "dft", "known_error": "On molecular and organic crystals with hydrogen in our tests, none with a Hubbard U, it put 14 formation energies 0.1 eV per atom below their measured enthalpies, and made volumes 5% too small, on average. Its competing phases and elements may have used any of our builds. Put on one zero, their energies agreed within 0.13 meV per atom in nine of ten, but about one magnetic run in fifty ended in another state."}, "notes": ["The hull is built from a list of measured and predicted phases of these elements, in the same method. Most of those were relaxed by a learned potential and then loosely by DFT, which in a few left the potential's cell as it was.", "In our tests the cohesive energies of 22 transition metals missed by 0.4 eV per atom on average, and a compound carries its elements' errors in proportion.", "The formation energy leaves out zero-point energy, which matters with so much hydrogen, and in our tests those of compounds rich in N–H bonds lay 0.06 to 0.19 eV per atom below their measured enthalpies.", "The cohesive energy is relative to free atoms, and not to free molecules.", "An organic compound can lie far above the hull and still keep, since its bonds change only over high barriers.", "The groups are judged by their atoms' distances, and leave out bonds to metals.", "A label such as H1 counts that element's sites, in the structure's order.", "The formation energy is relative to N₂ molecules, H₂ molecules, fcc Cu, graphite and Cl₂ molecules.", "Our list of phases has no other structure of this formula, so none was compared.", "r²SCAN binds monovalent Cu in halides too weakly against divalent Cu and the metal, by 0.3 to 0.5 eV for each Cu atom in our tests against measurement. So it makes the real CuCl, CuBr and CuI unstable, and halides with less Cu too stable.", "r²SCAN+rVV10 puts Cu's and Ag's filled d levels too high, so such a compound's gap is typically 0.6 to 1.1 eV too narrow, and can close."], "structure": {"cell": {"a": 10.824, "b": 6.694, "c": 12.05, "beta": 95.72}, "sites": [["N", "8f", 0.1934, 0.193, 0.3922], ["H", "8f", 0.0735, 0.1991, 0.518], ["H", "8f", 0.1174, 0.0442, 0.9767], ["H", "8f", 0.1211, 0.1963, 0.3298], ["H", "8f", 0.1686, 0.4936, 0.4325], ["H", "8f", 0.2196, 0.0506, 0.6643], ["H", "8f", 0.2609, 0.098, 0.3656], ["Cu", "4e", 0, 0.5642, 0.25], ["C", "8f", 0.1503, 0.1068, 0.4957], ["C", "8f", 0.2449, 0.3979, 0.412], ["Cl", "4e", 0, 0.8878, 0.25], ["Cl", "8f", 0.1056, 0.3666, 0.1405]], "relaxed_in": "r²SCAN+rVV10", "before_relaxation": {"source": "a measured one from the Crystallography Open Database", "space_group": "C2/c", "cell": {"a": 10.915, "b": 6.733, "c": 12.191, "beta": 96.2}, "sites": [["N", "8f", 0.1938, 0.1933, 0.393], ["H", "8f", 0.0819, 0.1879, 0.5178], ["H", "8f", 0.12, 0.0296, 0.98], ["H", "8f", 0.1322, 0.195, 0.3393], ["H", "8f", 0.1788, 0.4867, 0.4327], ["H", "8f", 0.2251, 0.0523, 0.6556], ["H", "8f", 0.243, 0.121, 0.3666], ["Cu", "4e", 0, 0.5691, 0.25], ["C", "8f", 0.1507, 0.1071, 0.4951], ["C", "8f", 0.2446, 0.3967, 0.4127], ["Cl", "4e", 0, 0.8928, 0.25], ["Cl", "8f", 0.1058, 0.3698, 0.1417]]}}, "values": {"formation_energy_eV_per_atom": -0.396, "energy_above_hull_meV_per_atom": 105, "cohesive_energy_eV_per_atom": 3.87, "band_gap_eV": 3.23, "gap_is_direct": true, "least_direct_gap_eV": 3.23, "density_g_per_cm3": 1.97, "volume_Å3_per_atom": 9.87, "magnetic_order": "none", "covalent_groups_of_non_metals_per_formula_unit": {"C4H12N2": 1}, "dimensions_of_bonding": 0, "is_polar": false, "nearest_neighbours_Å": {"N–H": 1.03, "H–C": 1.09, "H–Cl": 2.13, "Cu–Cl": 2.17}, "neighbours": {"N": "2 H at 1.03 and 1.04 Å (107° apart) and 2 C at 1.49 Å (C–N–C 111°)", "H1, H2, H4 and H5": "1 C at 1.09 Å", "H3": "1 N at 1.03 Å, facing 1 Cl at 2.54 Å (N–H···Cl 130°)", "H6": "1 N at 1.04 Å, facing 1 Cl at 2.13 Å (N–H···Cl 163°)", "Cu": "3 Cl (1 at 2.17 and 2 at 2.26 Å) [CuCl₃ trigonal plane]", "C1 and C2": "2 H at 1.09 Å (110° apart), 1 N at 1.49 Å and 1 C at 1.51 Å (N–C–C 110°)", "Cl1": "1 Cu at 2.17 Å", "Cl2": "1 H at 2.13 Å (bonded to another atom) and 1 Cu at 2.26 Å"}, "lowest_mixture_of_other_formulas": [{"formula": "NH4Cl", "space_group": "P-43m", "share_of_atoms": 0.545, "formation_energy_eV_per_atom": -0.706, "structure_is_from": "the Materials Project"}, {"formula": "CH4", "space_group": "I-43m", "share_of_atoms": 0.227, "formation_energy_eV_per_atom": -0.258, "structure_is_from": "the Materials Project"}, {"formula": "C", "share_of_atoms": 0.136}, {"formula": "Cu3Cl4", "space_group": "I-42m", "share_of_atoms": 0.08, "formation_energy_eV_per_atom": -0.725, "structure_is_from": "OQMD"}, {"formula": "Cu", "share_of_atoms": 0.011}], "energy_above_that_mixture_meV_per_atom": 105}, "measured": ["Measured at 100 K: a = 10.915 Å, b = 6.733 Å, c = 12.191 Å and β = 96.20° (Tuikka et al., CrystEngComm, 2013; COD 7210311). The relaxed volume is 2.5% smaller. In the measured cell, the relaxed fractional coordinates put every atom but H within 0.04 Å of its measured place, and every H within 0.26 Å. A measured place of H is often rough, above all where it was found with X-rays, which hardly see H and put it too near the atom that it is bonded to.", "Measured: volume 10.12 Å³/atom (100 K, diffraction)."], "notes_on_the_results": {"notes": ["DFT reaches this structure both by itself and after a learned potential has taken the relaxation's first steps. No distortion of lower symmetry was looked for, except any that an order of spins or orbitals brings, so the crystal may be unstable against one.", "The strongest bonds, judged by their lengths, form separate C₄H₁₂N₂ and CuCl₃ groups, and the shortest contact between those is H–Cl at 2.13 Å. Between atoms other than H it is N–Cl at 3.14 Å.", "The relaxed crystal is itself among the listed phases, and the Materials Project or the COD lists a sample in its space group.", "No moments survive from a start with parallel spins.", "The band gap is direct, at Γ. The valence bands are as high at the zone-boundary point k = (1, 0, 0), to within 0.01 eV. Here k is in the reciprocal axes of the conventional cell."]}, "run_times": {"relaxation_and_ground_state": ["The learned potential PET-MAD, first guess at the structure, which DFT may not use (44 atoms): 19 s on 4 vCPUs (Intel Xeon).", "r²SCAN+rVV10 single point, 2 runs (44 atoms, 24 k-points, spin-polarised): 9 to 10 s each on 16 vCPUs (AMD EPYC).", "r²SCAN+rVV10 relaxation, 4 runs (44 atoms): from 9 s (96 k-points, 2 steps) to 20 s (24 k-points, 9 steps) on 16 vCPUs (AMD EPYC), summing to 50 s.", "r²SCAN+rVV10 single point with band energies, 2 runs (44 atoms, 24 k-points): 6 s (bands at 10 k-points) and 14 s (bands at 42 k-points) on 16 vCPUs (AMD EPYC).", "Together these used 25 vCPU-minutes."]}}